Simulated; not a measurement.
{"formula": "ZrPdPtAu", "space_group": "I-4m2", "property": "Bader charges", "method": {"name": "r²SCAN, with Bader's analysis of the density", "program": "our DFT code", "known_error": "In our tests on over 100 crystals, our DFT code's and VASP's mean charges of an element differed by 0.01 e in the median, and by about 0.3 e at most, in perchlorates, where our DFT code's match a calculation with all the electrons."}, "notes": ["A Bader charge is not an oxidation state: in a salt it's usually smaller, and in an alloy it also counts how the atoms share the space.", "Our own script averages the atoms' charges, and gives any maximum of the density on a bond between two like atoms of a non-metal or metalloid to those atoms.", "Electrons between the atoms, as in an electride, count as an atom's unless the density has a maximum there.", "The values leave out spin–orbit coupling."], "values": {"mean_charges_e": {"Zr": 1.87, "Pd": -0.39, "Pt": -0.86, "Au": -0.62}, "mean_basin_volumes_Å3": {"Zr": 12.3, "Pd": 16.5, "Pt": 19.6, "Au": 18.8}}, "structure": {"cell": {"a": 4.079, "c": 8.079}, "sites": [["Zr", "2a", 0, 0, 0], ["Pd", "2c", 0, 0.5, 0.25], ["Pt", "2d", 0, 0.5, 0.75], ["Au", "2b", 0, 0, 0.5]], "relaxed_in": "r²SCAN", "starting_structure": "a calculated one from the Alexandria database"}, "ground_state": {"method": "r²SCAN", "program": "our DFT code", "energy_above_hull_meV_per_atom": 9, "magnetic_order": "none"}, "run_times": {"this_property": ["Our DFT code, r²SCAN single point with Bader charges (4 atoms, 3,456 k-points): 34 s on 4 vCPUs (AMD EPYC)."]}}